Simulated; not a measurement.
{"formula": "Bi2Ge2Te5", "space_group": "P-3m1", "property": "Bader charges", "method": {"name": "r²SCAN+rVV10, with Bader's analysis of the density", "program": "our DFT code", "known_error": "In our tests on over 100 crystals, our DFT code's and VASP's mean charges of an element differed by 0.01 e in the median, and by about 0.3 e at most, in perchlorates, where our DFT code's match a calculation with all the electrons."}, "notes": ["Sites are numbered by element in the order of the structure's list, and are given only where an element's atoms differ by 0.05 e or more.", "A Bader charge is not an oxidation state: in a salt it's usually smaller, and in an alloy it also counts how the atoms share the space.", "Our own script averages the atoms' charges, and gives any maximum of the density on a bond between two like atoms of a non-metal or metalloid to those atoms.", "Electrons between the atoms, as in an electride, count as an atom's unless the density has a maximum there.", "The values leave out spin–orbit coupling."], "caution": "The crystal's structure or ground state is in some doubt; see the notes after the results.", "values": {"mean_charges_e": {"Bi": 0.71, "Ge": 0.36, "Te": -0.43}, "charges_of_unlike_sites_e": {"Te1": -0.65, "Te2": -0.33, "Te3": -0.41}, "mean_basin_volumes_Å3": {"Bi": 27.0, "Ge": 22.0, "Te": 36.8}}, "structure": {"cell": {"a": 4.267, "c": 17.885}, "sites": [["Bi", "2d", "1/3", "2/3", 0.1177], ["Ge", "2c", 0, 0, 0.3391], ["Te", "1a", 0, 0, 0], ["Te", "2d", "1/3", "2/3", 0.4161], ["Te", "2d", "1/3", "2/3", 0.7822]], "relaxed_in": "r²SCAN+rVV10", "starting_structure": "a calculated one from the Alexandria database"}, "ground_state": {"method": "r²SCAN+rVV10", "program": "our DFT code", "energy_above_hull_meV_per_atom": 54, "magnetic_order": "none"}, "notes_on_the_results": {"notes": ["The remaining notes are on the crystal's structure and ground state.", "Another structure of this formula, one from the Materials Project in space group P-3m1 too but with its atoms arranged differently, lies 18 meV per atom below the crystal.", "The ground state's bands, in r²SCAN+rVV10, touch or overlap only slightly, and that functional can close a real gap."]}, "run_times": {"this_property": ["Our DFT code, r²SCAN+rVV10 single point with Bader charges (9 atoms, 441 k-points): 11 s on 16 vCPUs (AMD EPYC)."]}}